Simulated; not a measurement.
{"formula": "Sr2CoN2", "space_group": "C2/m", "property": "refractive index and optical absorption", "method": {"name": "r²SCAN by independent particles, moved to HSE06's gap, without excitons, local fields, phonons or spin–orbit coupling", "program": "dft", "known_error": "We have no test on magnets, and in our tests on 54 other crystals with direct gaps over 1.2 eV, it missed the refractive index measured below the gap by 3% on average."}, "notes": ["HSE06 can open a false gap in a magnetic chalcogenide, pnictide or intermetallic compound of V, Cr, Fe, Co or Ni that is really a metal, or make a real gap far too wide: in one of our tests three times the measured one.", "The onsets share the error of HSE06's gap. In our tests on 44 magnetic insulators of 3d metals, HSE06 missed the measured gap, mostly an edge of absorption, by 0.7 eV on average, and was usually too wide.", "The remaining notes are on the crystal's structure and ground state.", "r²SCAN can choose the wrong magnetic order, or give one to a crystal that really has none."], "caution": "Some of these results are doubtful; see the notes after them.", "values": {"refractive_index_at_long_wavelengths": 2.59, "electronic_permittivity": 6.69, "refractive_index_at_589_nm": 3.11, "refractive_index_at_589_nm_by_polarisation": {"along b": 2.57, "at 20° from c": 3.04, "at 54° from a": 3.62}, "birefringence_at_long_wavelengths": 0.526, "birefringence_at_589_nm": 1.048, "abbe_number": null, "onset_of_direct_absorption_at_1_per_μm_eV": 2.08, "onset_above_band_gap_eV": 0.21, "onset_of_direct_absorption_at_10_per_μm_eV": 2.33, "direct_absorption_at_589_nm_per_μm": 1.2, "efficiency_of_an_ideal_solar_cell_0.5_μm_thick_by_direct_absorption_percent": 20.4}, "structure": {"cell": {"a": 11.342, "b": 5.286, "c": 7.177, "beta": 124.22}, "sites": [["Sr", "4i", 0.0531, 0, 0.2865], ["Sr", "4i", 0.3197, 0, 0.9082], ["Co", "4i", 0.3719, 0, 0.3788], ["N", "4i", 0.1941, 0, 0.116], ["N", "4i", 0.4736, 0, 0.6832]], "relaxed_in": "r²SCAN", "starting_structure": "a calculated one from the Alexandria database"}, "ground_state": {"method": "r²SCAN", "program": "dft", "energy_above_hull_meV_per_atom": 50, "magnetic_order": "antiferromagnetic"}, "notes_on_the_results": {"notes": ["Every transition is moved up by 1.28 eV, which makes the least direct gap 1.89 eV, as in HSE06. The band gap in HSE06 is 1.87 eV, and without phonons nothing is absorbed between the two.", "The transition across r²SCAN's least direct gap is weak: its Kane energy 2|p|²/m is 0.03 eV, as a mean over polarisations. The first transition at that point whose mean Kane energy is 1 eV or more lies 2.61 eV higher.", "Some polarisation reaches 1 per μm at 1.91 eV, and at 2.12 eV all of them do, a spread of 0.21 eV. The first polarisation lies at 37° from b and the last at 19° from a, 85° apart. In between, the strongest absorption falls back to 1.3 per μm, at 2.08 eV.", "Up to 9 eV, the mean ε₂, smoothed by 0.1 eV, has peaks of 4.6 at 2.6 eV, 6.8 at 4.0 eV and 6.6 at 4.7 eV.", "Light of 589 nm lies above the direct gap, so the index there is the real part of a complex one, which we haven't tested and which can change fast with the wavelength. The mean index rises by 0.2295 from 656 to 486 nm, for an Abbe number of 9.2, which doesn't count, since the crystal absorbs at or near those wavelengths.", "Sunlight (AM1.5G) offers 17.8 mA/cm² above the band gap of 1.87 eV, of which a film 500 nm thick on a mirror, with no reflection at its front, absorbs 14.2. With only the radiative loss of a perfect absorber with that gap, a film's efficiency would be 20.4%. That is as uncertain as the absorption near the edge.", "The shift exceeds the gap that it corrects, so the strength of the absorption near the edge is uncertain. Where that absorption is strong, the index is uncertain too, even at long wavelengths. In a magnet one shift for all transitions is crude, and those within an ion's own shell, which colour many such crystals, are missing.", "The remaining notes are on the crystal's structure and ground state.", "The crystal lies 50 meV per atom above another structure of this formula, one built by analogy with a form of Sr₂NiN₂, in space group I4/mmm.", "Without a U, the gap in r²SCAN of a compound with moments on an open d shell can be several times too narrow."]}, "run_times": {"this_property": ["HSE06 single point with band energies (20 atoms, 24 k-points, bands at 5 k-points, spin-polarised): 86 s on 16 vCPUs (AMD EPYC).", "r²SCAN single point with independent-particle optics (20 atoms, 144 k-points, 72-point k-mesh for the optics, 225 bands, k·p interpolation between the k-points, spin-polarised): 2.4 min on 16 vCPUs (AMD EPYC).", "r²SCAN single point with independent-particle optics (20 atoms, 144 k-points, 1 k-point for the optics, 88 empty bands, spin-polarised): 2.1 min on 16 vCPUs (AMD EPYC).", "Together these used 95 vCPU-minutes."]}}